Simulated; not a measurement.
{"formula": "Ca4PSe2Br", "space_group": "P2/m", "property": "band gap", "method": {"name": "HSE06, without phonons or spin–orbit coupling, but for the values that name the coupling", "program": "dft", "known_error": "In our tests on 150 semiconductors to which it gave 1 to 4 eV, HSE06 missed the measured gap by 0.3 eV on average, and was up to about 1 eV too narrow in ionic ones."}, "structure": {"cell": {"a": 7.212, "b": 4.195, "c": 7.234, "beta": 108.8}, "sites": [["Ca", "2m", 0.2574, 0, 0.7741], ["Ca", "2n", 0.242, 0.5, 0.2309], ["P", "1a", 0, 0, 0], ["Se", "1e", 0.5, 0.5, 0], ["Se", "1g", 0.5, 0, 0.5], ["Br", "1f", 0, 0.5, 0.5]], "relaxed_in": "r²SCAN+rVV10", "starting_structure": "a calculated one from the Alexandria database"}, "values": {"band_gap_eV": 1.65, "gap_type": "direct", "valence_top_at": "Γ", "conduction_bottom_at": "Γ", "least_direct_gap_eV": 1.65, "band_gap_with_spin_orbit_eV": 1.64}, "ground_state": {"method": "r²SCAN+rVV10", "program": "dft", "energy_above_hull_meV_per_atom": 34, "band_gap_eV": 1.16, "magnetic_order": "none"}, "notes_on_the_results": {"notes": ["The gap with spin–orbit coupling is HSE06's, less the 0.01 eV that the coupling takes from the gap in r²SCAN on this structure."]}, "run_times": {"this_property": ["HSE06 single point with band energies (8 atoms, 80 k-points, bands at 3 k-points): 19 s on 16 vCPUs (Intel Xeon).", "r²SCAN single point, 2 runs (8 atoms): 7 s (48 k-points) and 19 s (200 k-points) on 4 vCPUs (Intel Xeon).", "r²SCAN single point with band energies, 2 runs (8 atoms, 48 k-points): 9 s (bands at 5 k-points) and 20 s (bands at 114 k-points) on 4 vCPUs (Intel Xeon).", "r²SCAN+SOC single point with band energies (8 atoms, 48 k-points, with a search for the band edges over many further k-points): 9 s on 16 vCPUs (Intel Xeon).", "Together these used 11 vCPU-minutes.", "Of these, the runs added for a study of the band edges with spin–orbit coupling (methods run: r²SCAN, r²SCAN+SOC) used 6.1 vCPU-minutes.", "A calculation may also rest on runs that weren't added for it."]}}